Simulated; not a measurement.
{"formula": "La2ZnRhO6", "space_group": "P2_1/c", "property": "Bader charges", "method": {"name": "r²SCAN, with Bader's analysis of the density", "program": "our DFT code", "known_error": "In our tests on over 100 crystals, our DFT code's and VASP's mean charges of an element differed by 0.01 e in the median, and by about 0.3 e at most, in perchlorates, where our DFT code's match a calculation with all the electrons."}, "notes": ["A Bader charge is not an oxidation state: in a salt it's usually smaller, and in an alloy it also counts how the atoms share the space.", "Our own script averages the atoms' charges, and gives any maximum of the density on a bond between two like atoms of a non-metal or metalloid to those atoms.", "The remaining notes are on the crystal's structure and ground state.", "r²SCAN can choose the wrong magnetic order, or give one to a crystal that really has none."], "caution": "The crystal's structure or ground state is in some doubt; see the notes after the results.", "values": {"mean_charges_e": {"La": 2.16, "Zn": 1.39, "Rh": 1.56, "O": -1.21}, "mean_basin_volumes_Å3": {"La": 17.5, "Zn": 8.2, "Rh": 10.6, "O": 11.8}}, "structure": {"cell": {"a": 5.586, "b": 5.672, "c": 9.612, "beta": 125.11}, "sites": [["La", "4e", 0.2369, 0.0472, 0.7486], ["Zn", "2a", 0, 0, 0], ["Rh", "2d", 0.5, 0, 0.5], ["O", "4e", 0.1604, 0.2066, 0.4527], ["O", "4e", 0.2572, 0.7152, 0.4559], ["O", "4e", 0.3394, 0.0187, 0.2549]], "relaxed_in": "r²SCAN", "starting_structure": "a measured one from the Crystallography Open Database"}, "ground_state": {"method": "r²SCAN", "program": "our DFT code", "energy_above_hull_meV_per_atom": 0, "magnetic_order": "ferromagnetic", "kind_of_order_is_decided_in_this_method": false}, "notes_on_the_results": {"notes": ["The remaining notes are on the crystal's structure and ground state.", "The magnetic order is undecided, since the lowest states are too close to rank with confidence.", "The gap depends on the order: in r²SCAN and on the same k-points, another state, with opposed spins and no net moment, has a gap of 0.30 eV.", "Without a U, the gap in r²SCAN of a compound with moments on an open d shell can be several times too narrow.", "The ground state leaves out spin–orbit coupling, which is strong on Rh, and can change or remove the moments, and with them the order and any gap."]}, "run_times": {"this_property": ["Our DFT code, r²SCAN single point with Bader charges (20 atoms, 448 k-points, spin-polarised): 1.8 min on 16 vCPUs (Intel Xeon)."]}}